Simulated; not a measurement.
{"material": "amorphous Si₂₉Ge₂₁Se₃₉Te₁₁", "family": "infrared chalcogenide glasses", "design": {"base": "Se", "second": "Ge", "second_percent": 21, "third": "Te", "third_percent": 11, "fourth": "Si", "fourth_percent": 29}, "nominal_atomic_percent": {"Ge": 21.0, "Se": 39.0, "Si": 29.0, "Te": 11.0}, "method": "One cell of this glass, which learned potentials quenched from the melt and DFT then relaxed. One cell's values scatter about the glass's. The melts were cooled under a load, which was chosen to bring six trial glasses near their measured densities. So fast a quench leaves more disorder than a real glass has, and the composition may really crystallise or unmix. VASP then calculated the cells in r²SCAN+rVV10 at one k-point, without spin. A cell counts as relaxed if no force is over 0.15 eV/Å. A learned potential proposes how the ions follow a strain or a field, and directions in which it slides are pinned. That can leave one cell's modulus a fifth too high. The moduli are Voigt's averages, an upper bound. Neighbours are counted within 0.4 Å of the sum of their covalent radii but not across four-membered rings, and their means are over the atoms. The mean bond length averages each kind of bond's median. The formation energy is from the elements' crystals and molecules, whose runs had their own cutoff and k-meshes, with no correction. The electrons' responses are plain r²SCAN's. The spectrum is of independent electrons on a finer mesh, with the empty bands raised by HSE06's shift. Tauc's line is fitted where α is 100,000 to 400,000 per cm. The index is at 1550 nm, from that spectrum alone. The index leaves out the defects' absorption, below the Tauc gap or under 0.25 eV in r²SCAN. A nearly gapless cell's index can be a fifth from the others'.", "check_against_measurements": {"summary": "Against measurements on chalcogenide films and glasses, this method's mean error, and its root-mean-square error in a change, were: density 3% low and 4% (32 cases, and 1 with no value); Young's modulus 14% low and 20% (32 cases); index 7% high and 11% (18 cases); dielectric constant κ 4% high and 24% (8 cases, and 2 with no value); Tauc gap 22% low and 29% (27 cases). Over amorphous materials of all sorts, they were 1% high and 2% for 50 bond lengths, and 1% high and 13% for 53 coordination numbers. Between like materials the Tauc gap did no better than predicting no change. There were too few cases to judge dielectric constant κ. No formation energy or thermal conductivity was compared.", "properties": {"density": {"bar": "met", "least_change_taken_as_resolved": "10%"}, "Young's modulus": {"bar": "missed, with an error in a change of 20%, against a bar of 13% and 44% for predicting no change", "least_change_taken_as_resolved": "22%"}, "refractive index": {"bar": "missed, with an error in a change of 11%, against a bar of 3.5% and 22% for predicting no change", "least_change_taken_as_resolved": "13%"}, "mean bond length": {"bar": "missed, with an error in a change of 2.7% among films, against a bar of 2% and 22% for predicting no change", "least_change_taken_as_resolved": "4%"}, "mean coordination number": {"bar": "missed, with an error in a change of 13% (15% among films), against a bar of 10% and 69% for predicting no change", "least_change_taken_as_resolved": "17%"}}, "failed": {"Tauc gap, between like materials": "an error in a change of 29%, against a bar of 9% and 24% for predicting no change"}}, "atoms_in_the_cell": {"Ge": 21, "Se": 39, "Si": 29, "Te": 11}, "density_g_per_cm3": 4.137, "youngs_modulus_gpa": 33.301, "mean_coordination": 2.98, "mean_bond_length_angstrom": 2.414, "formation_energy_ev_per_atom": -0.148, "bulk_modulus_gpa": 24.435, "shear_modulus_gpa": 13.081, "failures": [], "structure_from_the_learned_potential": {"cubic_cell_side_angstrom": 13.987, "positions_angstrom": {"Ge": [[3.725, 1.158, 4.295], [7.848, 2.429, 11.456], [7.684, 4.562, 2.208], [9.137, 10.713, 2.016], [8.671, 0.167, 12.224], [1.144, 1.564, 10.323], [11.048, 0.941, 5.593], [5.167, 8.518, 12.127], [8.65, 12.627, 3.471], [9.957, 5.766, 1.867], [11.615, 10.082, 1.868], [10.937, 8.405, 7.682], [10.371, 2.68, 4.072], [8.987, 1.204, 6.947], [8.845, 2.421, 9.159], [10.667, 12.618, 4.896], [13.0, 2.187, 9.04], [3.232, 8.566, 1.21], [2.431, 12.871, 1.245], [8.025, 0.495, 2.03], [10.839, 7.904, 2.831]], "Se": [[5.438, 2.277, 11.649], [0.792, 2.887, 13.926], [2.848, 0.037, 9.549], [2.306, 10.92, 3.924], [6.821, 6.688, 11.69], [11.256, 10.475, 12.371], [7.718, 3.724, 13.93], [1.237, 1.244, 3.527], [5.142, 9.314, 6.098], [0.43, 4.597, 5.373], [3.14, 0.119, 13.164], [10.53, 4.491, 5.687], [5.385, 4.435, 8.174], [12.754, 4.568, 9.083], [7.822, 9.687, 9.383], [7.426, 6.253, 5.942], [10.427, 13.527, 10.683], [2.298, 10.409, 7.765], [4.675, 13.347, 2.394], [6.819, 13.183, 8.662], [2.088, 7.417, 5.456], [12.454, 7.324, 4.666], [2.32, 3.626, 10.521], [2.445, 2.397, 6.893], [9.198, 4.793, 8.885], [6.943, 12.217, 5.069], [0.76, 10.92, 10.905], [1.174, 7.208, 10.202], [10.341, 7.681, 9.894], [4.462, 7.982, 9.51], [4.3, 4.634, 4.491], [3.822, 13.199, 5.948], [13.16, 9.264, 7.937], [11.255, 2.952, 12.154], [4.187, 3.678, 1.14], [10.087, 11.687, 7.051], [5.276, 11.996, 11.408], [3.474, 6.898, 13.358], [9.851, 6.346, 13.542]], "Si": [[1.104, 0.963, 12.687], [6.889, 12.665, 12.998], [11.998, 6.573, 12.728], [8.136, 2.511, 3.307], [13.058, 1.356, 6.782], [1.371, 6.623, 12.419], [11.845, 8.488, 11.375], [4.484, 9.929, 8.212], [0.866, 4.327, 12.115], [0.653, 7.59, 3.697], [1.328, 9.403, 2.456], [5.986, 4.535, 5.991], [5.765, 2.475, 13.9], [7.287, 5.782, 8.221], [12.639, 4.627, 11.388], [6.768, 7.616, 9.645], [6.031, 0.222, 0.734], [0.7, 2.299, 5.416], [8.167, 12.917, 6.869], [5.354, 5.187, 2.47], [13.738, 9.009, 10.129], [10.945, 1.732, 10.206], [13.803, 7.335, 0.039], [12.378, 4.979, 4.52], [13.724, 9.649, 0.698], [2.895, 9.56, 5.688], [13.469, 11.065, 12.79], [6.094, 11.187, 9.421], [2.324, 0.122, 7.341]], "Te": [[0.011, 13.053, 7.099], [6.861, 2.124, 5.495], [3.361, 10.716, 13.845], [10.056, 0.347, 0.482], [11.935, 3.846, 2.233], [7.533, 10.395, 13.95], [13.333, 13.417, 13.707], [5.471, 7.721, 2.283], [8.688, 8.865, 3.845], [0.839, 5.82, 1.902], [12.66, 11.261, 3.968]]}}, "structure_relaxed_by_dft": {"cubic_cell_side_angstrom": 13.991, "positions_angstrom": {"Ge": [[3.813, 1.109, 4.301], [7.809, 2.755, 11.555], [7.697, 4.748, 2.399], [9.164, 10.669, 1.938], [8.633, 0.399, 12.267], [1.112, 1.52, 10.278], [11.045, 0.877, 5.587], [5.088, 8.545, 12.103], [8.676, 12.566, 3.449], [10.128, 5.378, 1.423], [11.594, 9.886, 1.858], [10.91, 8.63, 7.523], [10.472, 2.621, 4.03], [9.033, 1.16, 6.995], [8.756, 2.424, 9.186], [10.702, 12.56, 4.878], [12.942, 2.155, 9.013], [3.202, 8.485, 1.209], [2.389, 12.851, 1.28], [8.002, 0.513, 2.121], [10.801, 7.595, 2.556]], "Se": [[5.382, 2.285, 11.757], [0.771, 2.907, 13.838], [2.869, 13.981, 9.581], [2.302, 10.901, 3.863], [6.76, 6.704, 11.694], [11.269, 10.535, 12.352], [7.48, 3.915, 0.092], [1.332, 1.254, 3.575], [5.13, 9.322, 6.104], [0.532, 4.629, 5.671], [3.121, 0.107, 13.225], [10.634, 4.362, 5.739], [5.449, 4.425, 8.227], [12.691, 4.565, 9.093], [7.793, 9.723, 9.415], [7.442, 6.282, 5.97], [10.379, 13.588, 10.751], [2.289, 10.417, 7.751], [4.653, 13.289, 2.399], [6.823, 13.213, 8.669], [2.098, 7.425, 5.421], [12.443, 7.244, 4.619], [2.221, 3.656, 10.433], [2.538, 2.328, 6.945], [9.235, 4.804, 8.926], [6.998, 12.134, 5.096], [0.782, 10.972, 10.888], [1.12, 7.218, 10.142], [10.363, 7.818, 9.747], [4.457, 8.005, 9.488], [4.25, 4.652, 4.645], [3.867, 13.131, 5.961], [13.199, 9.328, 7.838], [11.254, 2.939, 12.198], [4.03, 3.564, 1.299], [10.146, 11.672, 7.106], [5.268, 11.992, 11.471], [3.442, 6.842, 13.32], [9.815, 6.999, 13.513]], "Si": [[1.11, 0.958, 12.653], [6.923, 12.77, 13.002], [11.904, 6.683, 12.65], [8.194, 2.569, 3.308], [13.083, 1.351, 6.736], [1.341, 6.651, 12.368], [11.847, 8.59, 11.271], [4.482, 9.971, 8.209], [0.803, 4.371, 12.047], [0.588, 7.559, 3.716], [1.302, 9.348, 2.444], [6.026, 4.532, 6.033], [5.661, 2.508, 0.01], [7.328, 5.792, 8.253], [12.543, 4.664, 11.394], [6.763, 7.635, 9.658], [6.018, 0.254, 0.788], [0.789, 2.34, 5.462], [8.193, 12.878, 6.895], [5.281, 5.047, 2.581], [13.75, 9.083, 10.05], [10.876, 1.761, 10.209], [13.762, 7.345, 13.978], [12.527, 4.897, 4.645], [13.723, 9.647, 0.671], [2.883, 9.566, 5.665], [13.495, 11.092, 12.782], [6.076, 11.238, 9.456], [2.383, 0.067, 7.357]], "Te": [[0.031, 13.068, 7.145], [6.947, 2.125, 5.513], [3.33, 10.668, 13.861], [10.043, 0.349, 0.564], [12.444, 3.514, 2.555], [7.609, 10.453, 13.837], [13.291, 13.47, 13.629], [5.43, 7.59, 2.218], [8.715, 8.721, 3.657], [0.852, 5.834, 1.864], [12.652, 11.201, 3.91]]}}, "run_times": ["melt and quench on a learned NEP in LAMMPS, and an anneal on PET-MAD-S 1.6, 6 runs (100 atoms): 1,300 to 1,355 s each on 4 vCPUs (AMD EPYC).", "r²SCAN+rVV10 relaxation in VASP, 6 runs (100 atoms): 334 to 1,159 s each on 16 vCPUs (AMD EPYC, Intel Xeon).", "r²SCAN response to a field in VASP, 3 runs (100 atoms): 1,399 to 3,438 s each on 16 vCPUs (AMD EPYC).", "r²SCAN+rVV10 force constants in VASP, 3 runs (100 atoms): 409 to 553 s each on 16 vCPUs (AMD EPYC, Intel Xeon).", "r²SCAN+rVV10 elastic constants in VASP, 6 runs (100 atoms): 565 to 1,793 s each on 16 vCPUs (AMD EPYC, Intel Xeon).", "HSE06 levels in VASP, 4 runs (100 atoms): 131 to 229 s each on 16 vCPUs (AMD EPYC, Intel Xeon).", "r²SCAN optical spectrum in VASP, 4 runs (100 atoms): 333 to 775 s each on 16 vCPUs (AMD EPYC, Intel Xeon).", "r²SCAN response to a field in VASP, with no result: 5,900 s on 16 vCPUs (AMD EPYC)."]}